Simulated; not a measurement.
{"formula": "K4Sc3PaS8", "space_group": "R-3m", "property": "relaxed structure and formation energy", "method": {"name": "r²SCAN", "program": "dft", "known_error": "On compounds of Pa to Cm in our tests, with or without rVV10, it missed over 50 measured formation enthalpies by 0.07 to 0.08 eV per atom and 147 volumes by 2.2% on average. Its competing phases and elements may have used any of our builds. Put on one zero, their energies agreed within 0.13 meV per atom in nine of ten, but about one magnetic run in fifty ended in another state."}, "notes": ["A learned potential took the relaxation's first steps, and DFT finished it. No distortion of lower symmetry was looked for, except any that an order of spins or orbitals brings, so the crystal may be unstable against one.", "The values with spin–orbit coupling rest on a further run, with no atom moved and the spins started along c. All the others leave it out. With Pa to Cm we haven't tested the coupling's effect on the formation energy against measurement, and it can differ much between functionals and between programs.", "The hull is built from a list of measured and predicted phases of these elements, in the same method. Most of those were relaxed by a learned potential and then loosely by DFT, which in a few left the potential's cell as it was.", "In our tests the cohesive energies of 22 transition metals missed by 0.4 eV per atom on average, and a compound carries its elements' errors in proportion.", "In our tests the cohesive energies of Th to Cm missed by up to 1 eV per atom.", "The states at the Fermi level are averaged over about 0.1 eV.", "A label such as K1 counts that element's sites, in the structure's order.", "The formation energy is relative to bcc K, hcp Sc (ferromagnetic in r²SCAN, unlike the real metal; the moments lower that metal by about 40 meV per Sc atom), tetragonal Pa and orthorhombic S₈.", "Our list of phases has no other structure of this formula, so none was compared.", "Few compounds of Pa have been made, so a missing competing phase is likelier than usual.", "A partly filled 5f shell has several states in r²SCAN, and a calculation can end in one that is up to 0.1 eV per atom above the lowest, with another gap and another ranking of the magnetic orders.", "The moments on protactinium are the spins alone, without the orbital moment, which opposes the spin and is usually as large or larger. The real moments on protactinium, and their order, may be quite different, or they may vanish.", "Protactinium has no stable isotope, so this crystal is radioactive.", "r²SCAN can give a metal moments that are too large, or that the real one lacks, and can choose the wrong order."], "caution": "Some of these results are doubtful; see the notes after them.", "values": {"formation_energy_eV_per_atom": -1.945, "energy_above_hull_meV_per_atom": 31, "cohesive_energy_eV_per_atom": 4.79, "band_gap_eV": 0.0, "states_at_fermi_level_per_eV_per_atom": 0.58, "unenhanced_sommerfeld_coefficient_mJ_per_K2_per_mol_of_atoms": 1.36, "density_g_per_cm3": 3.37, "volume_Å3_per_atom": 23.96, "magnetic_order": "ferromagnetic", "kind_of_order_is_decided_in_this_method": false, "net_moment_μB_per_formula_unit": 1.72, "formation_energy_with_spin_orbit_eV_per_atom": -1.945, "band_gap_with_spin_orbit_eV": 0.0, "states_at_fermi_level_with_spin_orbit_per_eV_per_atom": 0.52, "dimensions_of_bonding": 3, "is_polar": false, "nearest_neighbours_Å": {"Sc–S": 2.65, "Pa–S": 2.74, "K–S": 3.09}, "neighbours": {"K1": "6 S at 3.09 Å [KS₆ octahedron, angles 75 to 105°]", "K2": "6 S (4 at 3.17 and 2 at 3.18 Å) [KS₆ octahedron, angles 76 to 104°]", "Sc": "6 S at 2.65 Å [ScS₆ octahedron, angles 85 to 95°]", "Pa": "6 S at 2.74 Å [PaS₆ octahedron, angles 86 to 94°]", "S1": "3 Sc at 2.65 Å and 3 K at 3.18 Å", "S2": "2 Sc at 2.65 Å, 1 Pa at 2.74 Å and 3 K (1 at 3.09 and 2 at 3.17 Å)"}, "shortest_distances_of_other_pairs_Å": {"K–K": 3.89, "Sc–Sc": 3.89, "Sc–Pa": 3.89}, "lowest_mixture_of_other_formulas": [{"formula": "KScS2", "space_group": "R-3m", "share_of_atoms": 0.75, "formation_energy_eV_per_atom": -2.033}, {"formula": "K2PaS3", "space_group": "C2/m", "share_of_atoms": 0.125, "formation_energy_eV_per_atom": -1.816, "structure_is_from": "Alexandria"}, {"formula": "KPa2S3", "space_group": "P6_3/mmc", "share_of_atoms": 0.125, "formation_energy_eV_per_atom": -1.794, "structure_is_by_analogy": true}], "energy_above_that_mixture_meV_per_atom": 31}, "structure": {"cell": {"a": 7.789, "c": 21.895}, "sites": [["K", "3a", 0, 0, 0], ["K", "9e", 0.5, 0, 0], ["Sc", "9d", 0.5, 0, 0.5], ["Pa", "3b", 0, 0, 0.5], ["S", "6c", 0, 0, 0.2307], ["S", "18h", 0.1613, 0.8387, 0.1002]], "relaxed_in": "r²SCAN", "before_relaxation": {"source": "a calculated one from the Alexandria database", "space_group": "R-3m", "cell": {"a": 7.785, "c": 22.075}, "sites": [["K", "3a", 0, 0, 0], ["K", "9e", 0.5, 0, 0], ["Sc", "9d", 0.5, 0, 0.5], ["Pa", "3b", 0, 0, 0.5], ["S", "6c", 0, 0, 0.2304], ["S", "18h", 0.1627, 0.8373, 0.1005]]}}, "notes_on_the_results": {"notes": ["Through its 6 S, Sc shares edges with 4 Sc and 2 Pa. Through its 6 S, Pa shares edges with 6 Sc. That count leaves out K.", "The magnetic order is undecided, since an order that lay near or below parallel spins in rougher runs has no final run on this structure.", "Its Fermi level lies about 0.5 eV above a gap of about 2.2 eV, with 2 electrons between them for every 16 atoms. r²SCAN puts the filled 5f levels of protactinium too high and the empty ones too low, which can close a gap, and then makes its magnetic order unreliable."]}, "run_times": {"relaxation_and_ground_state": ["The learned potential PET-MAD, first guess at the structure, which DFT may not use (16 atoms): 8 s on 4 vCPUs (AMD EPYC).", "r²SCAN single point, 3 runs (16 atoms): from 14 s (108 k-points, light settings) to 23 s (3×3×3 k-mesh, spin-polarised) on 4 vCPUs (Intel Xeon), summing to 58 s.", "r²SCAN single point, 12 runs (spin-polarised): from 11 s (16 atoms, 128 k-points, light settings) to 4.1 min (32 atoms, 324 k-points) on 16 vCPUs, summing to 12 min.", "r²SCAN relaxation, 4 runs (spin-polarised): from 20 s (16 atoms, 100 k-points, 4 steps) to 2.2 min (32 atoms, 64 k-points, 4 steps) on 16 vCPUs (Intel Xeon), summing to 5.2 min.", "r²SCAN single point (32 atoms, 49 k-points, spin-polarised, light settings): 16 s on 16 vCPUs (AMD EPYC).", "r²SCAN single point with band energies, 2 runs (16 atoms, 560 k-points, spin-polarised): 81 s (bands at 185 k-points) and 1.8 min (bands at 5 k-points) on 16 vCPUs.", "r²SCAN single point with density of states (16 atoms, 60 k-points, 480-point k-mesh for the density of states, spin-polarised): 38 s on 16 vCPUs (Intel Xeon).", "r²SCAN+SOC single point with density of states (16 atoms, 60 k-points, 480-point k-mesh for the density of states): 2.1 min on 16 vCPUs (AMD EPYC).", "Together these used 6.3 vCPU-hours."]}}